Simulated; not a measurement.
{"formula": "CuTe", "space_group": "P-3m1", "property": "electric field gradients and quadrupole couplings", "method": {"name": "r²SCAN+rVV10", "program": "dft", "known_error": "In our tests on 74 crystals, 83 quadrupole couplings of various elements lay typically 10% from the measured ones, and within 25% four times in five, though small ones can be far off."}, "notes": ["The gradients are for atoms at rest. Vzz is the tensor's principal value of largest size. A coupling is the size of eQVzz/h, for the isotope's tabulated quadrupole moment Q (Stone, IAEA, INDC(NDS)-0833, 2021).", "Spin–orbit coupling is left out, which can move the gradients at and beside Te. In our tests it moved some heavy elements' by next to nothing, and Bi's in Bi₂Se₃ by over half."], "caution": "Some of these results are doubtful; see the notes after them.", "values": {"sites": {"Cu": {"Vzz_1e21_V_per_m2": 0.63, "asymmetry": 0.0, "Vzz_axis": "along c (towards a neighbouring Te)", "isotope": "63Cu", "quadrupole_coupling_size_MHz": 3.37, "highest_NQR_line_MHz": 1.68}, "Te": {"Vzz_1e21_V_per_m2": -19.5, "asymmetry": 0.0}}}, "structure": {"cell": {"a": 3.88, "c": 7.199}, "sites": [["Cu", "2d", "1/3", "2/3", 0.0914], ["Te", "2d", "1/3", "2/3", 0.7326]], "relaxed_in": "r²SCAN+rVV10", "starting_structure": "a calculated one from the Alexandria database"}, "ground_state": {"method": "r²SCAN+rVV10", "program": "dft", "energy_above_hull_meV_per_atom": 8, "magnetic_order": "none"}, "notes_on_the_results": {"notes": ["By Löwdin's projections, Cu's d orbitals hold 9.72 electrons, and dxy + dx²−y² − (dxz + dyz)/2 − dz² is +0.05, with z along the axis of Vzz. These counts move charge from anions to cations, so they compare only between sites with like neighbours, and to about 0.03 electron. A positive imbalance makes Vzz more positive, but uneven p orbitals, which aren't counted, often outweigh it.", "At Te, a coarser mesh of k-points may change the gradient by up to a quarter, or by 0.04 × 10²¹ V/m² where it is small.", "The remaining notes are on the crystal's structure and ground state.", "The crystal lies 8 meV per atom above another structure of this formula, a measured one (COD 1526237) in space group Pmmn."]}, "run_times": {"this_property": ["r²SCAN+rVV10 single point with electric field gradients, 2 runs (4 atoms): 6 s (5,184 k-points) and 20 s (13,456 k-points) on 16 vCPUs (AMD EPYC).", "r²SCAN+rVV10 single point (4 atoms, 2,601 k-points): 38 s on 4 vCPUs (Intel Xeon).", "Together these used 9.5 vCPU-minutes."]}}